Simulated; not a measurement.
{"material": "In₀.₁₈₇₅Al₀.₅Ga₀.₃₁₂₅N/GaN on GaN(10−10)", "family": "junctions of wurtzite nitrides and oxides", "design": {"substrate": "GaN", "face": "10-10", "first": "In0.1875Al0.5Ga0.3125N", "second": "GaN"}, "method": "VASP, version 6.6.1. Each layer is strained to the substrate's lattice and relaxed in r²SCAN+rVV10, an alloy as one quasirandom cell of 32 atoms. Its band edges are HSE06's, plus the shift that spin–orbit coupling gives the valence edge at Γ in r²SCAN. An alloy's conduction edge is the centre of its lowest valley, by our own unfolding of the cell's states. A cubic alloy's valence edge comes from the centre of its cell's three top levels, which our own code splits again by the standard three-band formula, with the parent crystals' calculated splitting under that strain and the cell's own strength of spin–orbit coupling. A superlattice of the two, of 24 to 128 atoms and relaxed in r²SCAN, lines them up by the electrostatic potential at its inner atoms. Our own optimiser moves the atoms, and a step whose electrons don't converge is discarded and repeated with another algorithm.", "check_against_measurements": {"summary": "Against ten measured wurtzite junctions, all with GaN or ZnO as one side, changes in the barrier for holes were worse than predicting none. That comes from ScAlN on GaN, which missed a second-hand value (Jin et al., 2020, as quoted by Lonergan et al., 2026) by 0.79 eV. Our DFT code gives the same barrier within 0.01, and the cause is unchecked. Scandium was left out of these rules after that was seen. The other nine missed by 0.07 on average, where their measured barriers average only 0.11 and none is over 0.25, so they miss the bar too. Of four barriers for electrons, two came out at about half the measured value, and one at over twice it. Larger barriers are unchecked, and the gaps weren't scored.", "properties": {"barrier for electrons": {"bar": "missed, with only four measured junctions against the six needed, which were 0.18 eV off on barriers that average 0.33", "least_change_taken_as_resolved": "0.35 eV"}, "barrier for holes": {"bar": "missed, with an error in a change of 0.25 eV, or 0.09 without one junction with scandium, where predicting no change has 0.17 and the bar is half of that", "least_change_taken_as_resolved": "0.35 eV"}}, "failed": {"barrier for holes, counting one junction with scandium, which was then left out of the family": "an error in a change of 0.25 eV, against a bar of 0.09 and 0.17 for predicting no change"}}, "no_result": "The superlattice's relaxation did not settle.", "run_times": ["r²SCAN+rVV10 relaxation of a strained layer in VASP, 2 runs (4 to 32 atoms): 87 to 1,384 s each on 16 vCPUs (Intel Xeon).", "r²SCAN and HSE06 levels of a strained layer in VASP, 2 runs (4 to 32 atoms): 257 to 2,072 s each on 16 vCPUs (AMD EPYC).", "r²SCAN levels of a strained layer, without and with spin–orbit coupling, in VASP, 2 runs (4 to 32 atoms): 47 to 763 s each on 16 vCPUs (AMD EPYC, Intel Xeon).", "r²SCAN relaxation of the superlattice in VASP (128 atoms): 5,575 s on 60 vCPUs (AMD EPYC)."]}